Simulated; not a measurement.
{"material": "amorphous Ge₃₂Se₄₃S₂₅", "nominal_atomic_percent": {"Ge": 32.0, "S": 25.0, "Se": 43.0}, "how_its_cells_were_made": "A learned potential (a NEP) cooled 6 melts of about 100 atoms (starting temperature 1200 K) at 0.7 K/ps, under 0.3 GPa, and another, PET-MAD, annealed them. VASP, in r²SCAN+rVV10 without spin, then relaxed each glass's atoms and volume at 0 K. The melts were cooled under a load, which was chosen to bring six trial glasses near their measured densities. So fast a quench leaves more disorder than a real glass has, and the composition may really crystallise or unmix.", "cell": "Number 1 of 6. One cell's values scatter about the glass's.", "atoms_in_the_cell": {"Ge": 32, "S": 25, "Se": 43}, "structure": {"method": "A learned potential's quench, last relaxed in r²SCAN+rVV10 by our DFT code.", "cubic_cell_side_angstrom": 14.348, "positions_angstrom": {"Ge": [[4.57, 9.68, 8.78], [4.25, 11.73, 11.31], [2.34, 1.6, 8.09], [13.24, 10.22, 4.88], [12.09, 10.44, 12.65], [4.64, 1.19, 1.29], [10.88, 7.14, 12.61], [12.57, 7.01, 6.45], [10.42, 5.76, 9.15], [3.6, 4.19, 13.85], [13.42, 13.19, 2.66], [4.8, 3.39, 8.1], [0.11, 11.4, 9.12], [6.36, 13.46, 13.45], [7.34, 10.0, 3.4], [1.91, 7.22, 1.04], [12.0, 3.74, 4.65], [0.04, 1.21, 5.39], [5.22, 12.96, 3.8], [5.06, 7.44, 2.53], [8.02, 1.37, 0.32], [6.68, 4.65, 1.29], [13.63, 5.48, 14.11], [11.13, 1.62, 1.7], [13.37, 1.51, 9.76], [8.18, 7.84, 0.74], [1.29, 8.81, 7.25], [6.68, 11.67, 6.5], [0.56, 3.97, 11.84], [7.71, 5.34, 7.96], [12.02, 12.81, 10.87], [13.96, 10.04, 1.36]], "S": [[0.22, 6.16, 12.21], [6.06, 3.1, 6.25], [7.07, 14.13, 4.42], [8.6, 5.77, 1.47], [0.42, 5.72, 1.7], [10.44, 11.86, 12.14], [10.01, 2.19, 14.16], [11.92, 10.39, 0.52], [2.15, 0.8, 6.01], [0.71, 11.92, 1.86], [11.37, 5.88, 4.93], [12.15, 8.56, 11.45], [0.06, 0.77, 3.2], [11.74, 6.59, 0.24], [12.49, 6.25, 8.54], [2.94, 8.08, 2.83], [3.28, 6.43, 13.86], [13.88, 3.66, 9.9], [14.01, 3.42, 5.58], [3.2, 13.52, 12.1], [9.47, 3.96, 8.2], [6.73, 1.24, 12.83], [12.15, 12.04, 4.12], [5.04, 5.22, 2.67], [3.6, 11.65, 9.16]], "Se": [[3.5, 9.68, 12.22], [8.86, 8.33, 12.87], [2.79, 2.82, 1.23], [11.88, 1.51, 7.91], [12.83, 14.22, 6.58], [10.02, 2.49, 5.15], [4.54, 1.15, 8.84], [0.54, 6.92, 6.0], [12.08, 13.96, 0.84], [7.27, 2.58, 2.27], [6.84, 10.18, 8.32], [3.63, 8.43, 7.0], [5.71, 11.25, 2.18], [6.28, 8.15, 4.41], [6.61, 11.98, 11.62], [12.09, 0.72, 11.58], [7.08, 14.04, 6.62], [13.72, 8.62, 3.21], [7.88, 13.44, 0.94], [10.59, 5.11, 11.43], [4.89, 8.44, 10.8], [4.49, 11.63, 5.61], [2.5, 3.97, 7.97], [1.05, 0.32, 9.64], [4.01, 13.22, 14.16], [9.24, 9.4, 2.15], [11.62, 9.19, 6.29], [12.1, 3.68, 2.27], [10.3, 0.68, 3.7], [13.65, 3.15, 13.68], [2.85, 3.39, 11.72], [3.44, 14.26, 3.05], [13.99, 11.68, 11.86], [0.78, 10.94, 6.17], [11.94, 11.82, 8.78], [8.51, 11.0, 5.15], [0.45, 8.93, 9.39], [6.74, 5.16, 5.8], [5.95, 4.91, 9.5], [8.79, 7.37, 8.57], [5.96, 4.44, 13.4], [0.9, 8.95, 14.08], [5.89, 8.29, 0.48]]}}, "density": {"method": "The volume that VASP's r²SCAN+rVV10 gave after the learned potential's quench.", "known_error": "It was about 4% under the measured density in 32 chalcogenide glasses and films.", "g_per_cm3": 3.67}, "thermal_conductivity": {"method": "Calculated by the harmonic theory of Allen and Feldman, in r²SCAN+rVV10 without spin, by our plane-wave PAW DFT code. That relaxed the cell's atoms again at its volume, to 0.003 eV/Å, and found its force constants by perturbation theory, at 300 eV and Γ. They were interpolated to 4×4×4 wavevectors, with the long-ranged forces of the Born charges. A mode's diffusivity sums its couplings to the others by the heat flux, and we gave that sum's delta function a Gaussian's standard deviation of 0.49 meV, which is four spacings of the lower half of the modes. The modes have Bose–Einstein statistics, and the structure is frozen at every temperature. Anharmonicity, the long free paths of sound waves, any electrons' heat and a film's interfaces are left out.", "known_error": "It usually reads low, and it failed its check on changes. For about 35 chalcogenide glasses and films at room temperature, it gave a median of about 0.75 of the measured value, and 0.6 to 1.15 for eight in ten. Most bulk selenides read about 0.7, as did Ge₂Sb₂Te₅, the best-measured film, while one laboratory's films and two Te-rich glasses mostly read high. It followed the changes among bulk Ge–Ga–Se glasses, but among like tellurides it did worse than assuming none. Other temperatures are unchecked, and many such glasses soften or crystallise below 600 K.", "at_300_k_w_per_m_k": 0.164, "along_x_y_and_z_at_300_k_w_per_m_k": [0.152, 0.182, 0.158], "by_temperature_w_per_m_k": {"100 K": 0.141, "150 K": 0.153, "200 K": 0.159, "250 K": 0.162, "300 K": 0.164, "400 K": 0.166, "500 K": 0.167, "600 K": 0.167}}, "dielectric_response": {"method": "Perturbation theory in r²SCAN+rVV10 by our DFT code, on one shifted k-point, with the ions' part from the harmonic modes at Γ. One soft mode can dominate that part in a cell.", "known_error": "These weren't checked against measurements, and defect levels in a quenched cell's gap can inflate them. In 99 chalcogenide cells the electronic constant was a median 6% above that of a method in VASP, and the static one 9%.", "electronic_dielectric_constant": 5.44, "static_dielectric_constant": 7.38, "mean_born_charges_e": {"Ge": 2.45, "S": -1.39, "Se": -1.01}}, "run_times": ["r²SCAN+rVV10 relaxation, perturbation theory with a field and Allen–Feldman sums in our DFT code (100 atoms): 761 s on 16 vCPUs (AMD EPYC)."]}